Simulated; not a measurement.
{"formula": "C6H6MnO6S", "space_group": "Pnma", "property": "altermagnetism and spin splitting", "method": {"name": "r²SCAN+rVV10", "program": "dft", "known_error": "Its classing of a given order agreed with a second analysis for all 137 antiferromagnets in our tests, and r²SCAN overstated the largest splitting by 40% in the one metal that we set against photoemission (Yang et al., arXiv:2405.12575)."}, "notes": ["These values belong to the calculated collinear order, which may well not be the real one, and another order would have others.", "In the calculated order, spins are opposed in all of the Mn–Mn pairs at 4.91 Å and in none at 6.87 Å. The real crystal's pattern can be another.", "The remaining notes are on the crystal's structure and ground state.", "Without a U, the gap in r²SCAN+rVV10 of a compound with moments on an open d shell can be several times too narrow.", "r²SCAN+rVV10 can choose the wrong magnetic order, or give one to a crystal that really has none."], "caution": "Some of these results are doubtful; see the notes after them.", "values": {"is_altermagnet": true, "largest_spin_moment_within_a_sphere_μB": 4.19, "wave_type": "d", "mean_splitting_in_the_top_1_eV_of_filled_states_eV": 0.005, "mean_splitting_in_the_bottom_1_eV_of_empty_states_eV": 0.014, "largest_splitting_in_those_filled_states_eV": 0.038, "is_clearly_below_other_sorts_of_order": false, "best_other_order_less_best_altermagnet_meV_per_magnetic_atom": 0.2}, "structure": {"cell": {"a": 7.032, "b": 17.912, "c": 6.869}, "sites": [["Mn", "4a", 0, 0, 0], ["H", "8d", 0.0907, 0.0644, 0.3641], ["H", "8d", 0.1085, 0.5282, 0.6486], ["H", "8d", 0.2119, 0.6763, 0.8414], ["C", "8d", 0.2125, 0.1034, 0.7088], ["C", "8d", 0.2364, 0.7109, 0.9682], ["C", "8d", 0.2315, 0.1817, 0.6521], ["O", "8d", 0.0179, 0.5584, 0.7236], ["O", "8d", 0.1694, 0.0881, 0.8818], ["O", "8d", 0.2625, 0.5536, 0.0762], ["S", "4c", 0.2033, 0.25, 0.8243]], "relaxed_in": "r²SCAN+rVV10", "starting_structure": "a measured one from the Crystallography Open Database"}, "ground_state": {"method": "r²SCAN+rVV10", "program": "dft", "energy_above_hull_meV_per_atom": 133, "magnetic_order": "antiferromagnetic"}, "notes_on_the_results": {"notes": ["It is an altermagnet, of d-wave type. No translation or inversion takes one spin's atoms to the other's, but a twofold screw rotation does. So the two spins' bands are split, with a sign that changes across two surfaces through Γ. Of the orders that were searched, the best that isn't an altermagnet lies within 0.5 meV per Mn of it, which is too close to rank. That compares the best order of each sort on the structure and k-points of the search's rougher runs, and so leaves out what each gains by relaxing. The two oppose about the same shares of the near pairs of spins, so a list of orders by those shares may show them as one. An order that alternates from cell to cell is no altermagnet. For each of the 7 distinct ways to double the cell, the one that is most like this order was also run, with no atom moved from this order's own relaxed structure. The lowest of those, which alternates across the (010) planes, lies within 0.5 meV per Mn of it, which is too close to rank. The energy that is given for the best other order counts the lowest of the doubled cells too.", "The splittings leave out spin–orbit coupling, and are between each band and the same band of the other spin at its k-point. A mean splitting is over a mesh of 251 k-points that is skewed to keep off the planes where symmetry allows no splitting. The largest splitting found in the top 1 eV of the filled states is 0.038 eV, between −0.25 and −0.21 eV from the valence top, at a point near k = (0.01, 0.23, 0.21). Bands are paired in order of energy, which understates a splitting where they cross. Here k is in the reciprocal axes of the conventional cell."]}, "run_times": {"this_property": ["r²SCAN+rVV10 single point with band energies (80 atoms, 60 k-points, bands at 125 k-points, spin-polarised): 2.5 min on 16 vCPUs (AMD EPYC).", "r²SCAN+rVV10 single point, 8 runs (spin-polarised): from 37 s (80 atoms, 32 k-points) to 83 s (160 atoms, 16 k-points) on 16 vCPUs, summing to 8.2 min.", "Together these used 2.8 vCPU-hours."]}}